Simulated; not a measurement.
{"step": "NBN* → BN* + N*", "face": "Ir(111)", "about": "Part of a survey of atoms and small clusters of C, B, Si and P, some with N or O, which a precursor or co-reactant might leave in the thermal atomic layer deposition of Ir on itself. The slab was cut from the crystal at rev-vdW-DF2's lattice (a = 3.859 Å), and is 11.1 Å thick, with its lowest 67% of atoms held. In rev-vdW-DF2's tests of this slab with Cl, CO and an adatom, a finer k-mesh than the energies' moved an energy of adsorption by up to 0.02 eV (1.0%), a wider cell (where the site was the same) by 0.05 eV (2.3%), and more held layers by 0.06 eV (2.9%), where the percentages are of those energies' mean size.", "method": "Plane-wave PAW DFT in our DFT code. rev-vdW-DF2 made the structures and vibrations, from starts that learned potentials proposed, and r²SCAN+rVV10, optB88-vdW and RPBE are single points on those structures. optB88-vdW is close kin to rev-vdW-DF2, so their agreement shows little, and RPBE has no dispersion, so it binds large fragments too weakly. A star marks what is adsorbed. Each fragment is alone in its cell on a clean face, where a film that grows is crowded and rough. Energies are electronic, with no zero-point energy unless they say so. The slab is Ir96, with its lowest 64 atoms held, in a cell of 1.03 nm² by 27.5 Å, with a dipole correction. Its k-mesh is 2×2 shifted for structures and 3×3 shifted for energies, which are extrapolated from a Gaussian smearing of 0.2 eV. Each energy had a search for lower electronic states. rev-vdW-DF2's also tested for a magnet, and the other methods have spin only where it found one. Wavenumbers are with the slab held still, so by the reduced mass the stretch of a bond to one of its atoms is too low, by up to about half where that atom is much the lighter. Reactants and products are each at their lowest found, and apart, from runs that aren't among those timed here. Atoms count as bonded within 1.22 times the sum of their covalent radii plus 0.1 Å, and hollows of different stacking aren't told apart.", "search": "The learned potential PET-MAD began 18 scans and 40 guesses with the bonds half made, and refined the lowest, which it also tried at 24 other places. Another learned potential climbed from 32 copies of the lowest tops. DFT tried 4 of the lowest paths, and a lower one may exist. Moves between sites and conformers are taken to be faster than the step. One calculator jumped between all these structures, which is the likely cause of any warning on its trajectory's energy.", "known_errors": ["Against 15 barriers of small molecules on Ru, Rh, Ir and NiAl, derived from measurements (three are those of functionals that match molecular beams, one of them RPBE), the mean absolute error was 0.41 eV (46% of the mean size) in rev-vdW-DF2, 0.50 (55%) in r²SCAN+rVV10, 0.35 (39%) in optB88-vdW and 0.16 (18%) in RPBE. On average rev-vdW-DF2 put the 7 from the gas 0.56 eV (77%) too low, the 5 splittings on the surface 0.29 eV (31%) too low and the 3 recombinations 0.28 eV (22%) too high. In rev-vdW-DF2, 29 differences between them of over 0.2 eV (0.87 on average) were 58% off, and 86% had the right sign. So rev-vdW-DF2 missed our pass mark (0.2 eV and 25%, with differences under 50% off and 85% right in sign). RPBE met it. Trends between faces are barely tested. No measured case had a halogen, a precursor or a large ligand, or was on Mo or a silicide.", "No measured case had B, Si, P, a bare cluster or a C–C scission, and the error in an energy of formation grows with each atom.", "A random 162 steps were searched again on PET-MAD alone, about three times as hard and from another seed. In rev-vdW-DF2 its top was over 0.1 eV lower (about 14% of a typical barrier) in 24, and that much higher in 11. Only 10 of the lower ones were converged saddles that lead to the products, and those were at most 0.5 eV lower.", "As a test of the program alone, VASP made r²SCAN+rVV10 single points on the same structures for 1099 steps of smaller fragments without spin. Its barriers differed from our DFT code's by a mean 0.004 eV (0.6% of their mean size), and by at most 0.03."], "outcome": "The top is a saddle that was converged on DFT's forces, with a negative curvature along its mode. DFT relaxations from its two sides gave the structures before and after it. Those could stop at 0.05 eV/Å, so either may be a shelf and no true minimum.", "top_above_the_reactants_eV": {"rev-vdW-DF2": 0.92, "r²SCAN+rVV10": 0.95, "optB88-vdW": 0.98, "RPBE": 0.97, "range": "0.06 eV, 6% of their mean size (0.06 eV without RPBE)"}, "reaction_energy_eV": {"rev-vdW-DF2": -0.5, "r²SCAN+rVV10": -0.64, "optB88-vdW": -0.38, "RPBE": -0.39, "range": "0.26 eV, 54% of their mean size (0.26 eV without RPBE)", "signs": "agree"}, "rates": {"about": "By transition-state theory, at kT/h over the highest in free energy of the top and the two sides, with no tunnelling, diffusion or count of equivalent paths. Where two fragments meet, a constant is per site, and is to be multiplied by both coverages. The adsorbate's atoms vibrate harmonically on a rigid slab, with imaginary modes and those under 50 cm⁻¹ raised to that, which understates the entropy of what is loosely bound.", "°C": [200, 300, 400], "forward": {"rev-vdW-DF2_zero_point_change_to_the_top_eV": -0.04, "rev-vdW-DF2_prefactor_over_the_top_at_300_°C_per_s": "4.5e+12", "log10_rate_constant_per_s": {"rev-vdW-DF2": [3.3, 4.9, 6.1], "r²SCAN+rVV10": [2.9, 4.6, 5.8], "optB88-vdW": [2.6, 4.4, 5.7], "RPBE": [2.7, 4.5, 5.7], "range": [0.7, 0.5, 0.4], "range_without_RPBE": [0.7, 0.5, 0.4]}}, "backward": {"rev-vdW-DF2_zero_point_change_to_the_top_eV": -0.03, "rev-vdW-DF2_prefactor_over_the_top_at_300_°C_per_s": "8.4e+12", "log10_rate_constant_per_s": {"rev-vdW-DF2": [-1.9, 0.7, 2.5], "r²SCAN+rVV10": [-3.8, -0.8, 1.2], "optB88-vdW": [-1.3, 1.2, 3.0], "RPBE": [-1.4, 1.2, 2.9], "range": [2.5, 2.0, 1.8], "range_without_RPBE": [2.5, 2.0, 1.8]}}}, "in_rev-vdW-DF2": {"apart": {"NBN*": "N to 2 Ir (×2); B to 2 Ir", "BN*": "B to 3 Ir; N to 3 Ir", "N*": "N to 3 Ir"}, "along_the_path": {"before": {"eV_against_the_top_on_the_structures_mesh": -0.64, "parting_B2–N3_Å": 1.44, "bonded": "N to 2 Ir (×2); B to 2 Ir"}, "top": {"eV_against_the_top_on_the_structures_mesh": 0.0, "parting_B2–N3_Å": 1.94, "bonded": "N to 2 Ir; B to 2 Ir; N to 3 Ir"}, "after": {"eV_against_the_top_on_the_structures_mesh": -0.96, "parting_B2–N3_Å": 3.03, "bonded": "N to 2 Ir; B to 3 Ir; N to 3 Ir"}}, "at_the_top": {"bonds_to_the_slab_Å": {"N1–Ir(s)": [2.05, 2.14], "B2–Ir(s)": [2.04, 2.17], "N3–Ir(s)": [1.97, 2.05, 2.13]}, "own_bonds_Å": {"N1–B2": 1.42, "B2–N3": 1.94}, "bader_charge_e": -0.91, "bader_charges_e": {"N1": -1.28, "B2": 1.22, "N3": -0.85}, "work_function_eV": {"clean": 5.75, "with_it": 5.83}, "d_band_centre_of_the_bonded_atoms_when_clean_eV": -2.13, "largest_move_of_a_slab_atom_Å": 0.16, "wavenumbers_cm-1": "453i 221 306 384 433 447 530 568 1092", "structure_Å": "N1 0.00 0.00 1.69; B2 0.75 -1.19 1.55; N3 -0.45 -2.69 1.29; Ir(s) -0.80 -1.10 0.04; Ir(s) 0.68 1.18 0.16; Ir(s) 2.16 -1.28 0.07; Ir(s) -2.02 -3.54 0.12; Ir(s) 0.77 -3.61 0.05"}}, "run_times": ["a search for a fragment's poses with the learned potential PET-MAD (99 atoms): 597 s on 16 vCPUs (Intel Xeon).", "a search for a step's saddles with the learned potential PET-MAD (99 atoms): 729 s on 16 vCPUs (Intel Xeon).", "rev-vdW-DF2 search for a saddle and its ends in our DFT code, with the learned potential PET-MAD choosing the steps, 2 runs (99 atoms): 1,097 to 1,148 s each on 16 vCPUs (AMD EPYC, Intel Xeon).", "rev-vdW-DF2 relaxation of a slab in our DFT code (96 atoms): 58 s on 16 vCPUs (AMD EPYC).", "rev-vdW-DF2 single point on a slab in our DFT code, with a search for lower electronic states, 3 runs (96 to 99 atoms): 30 to 680 s each on 16 vCPUs (AMD EPYC, Intel Xeon).", "r²SCAN+rVV10 single point on a slab in our DFT code, with a search for lower electronic states, 2 runs (96 to 99 atoms): 206 to 356 s each on 16 vCPUs (AMD EPYC, Intel Xeon).", "optB88-vdW single point on a slab in our DFT code, with a search for lower electronic states, 2 runs (96 to 99 atoms): 52 to 70 s each on 16 vCPUs (AMD EPYC).", "RPBE single point on a slab in our DFT code, with a search for lower electronic states, 2 runs (96 to 99 atoms): 39 to 117 s each on 16 vCPUs (AMD EPYC, Intel Xeon).", "searches for saddles and their ends with a learned potential, and not DFT (99 atoms): 10 s on one shared H100.", "rev-vdW-DF2 force constants of an adsorbate by finite differences in our DFT code (99 atoms): 552 s on 16 vCPUs (Intel Xeon)."]}